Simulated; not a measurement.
{"formula": "FeBrCl", "space_group": "Cmc2_1", "property": "one free layer's structure and bands, and the energy to peel it off the crystal", "method": {"name": "r²SCAN+U+rVV10 (U = 2.5 eV on Fe), with HSE06 for the gap that is marked so", "program": "dft", "known_error": "Layers with moments or a Hubbard U are all but untested against measurement, and in our tests of r²SCAN+rVV10 on others its exfoliation energies lay within the wide scatter of measurements for three crystals and 35% under the one measurement for a fourth, the gaps of 11 monolayers were on average a fifth narrower than tunnelling spectra give on a substrate (which itself narrows them), and the ionisation energies of three dichalcogenides were within 0.15 eV of the usual values on a substrate, so that with the narrow gaps their affinities came out 0.4 to 0.6 eV too large, while wide-gap BN's ionisation energy was 1.5 eV too small. Those tests were all without HSE06."}, "notes": ["Here k is in the reciprocal vectors of the layer's cell.", "The layer is polar, so its ionisation energies and affinities are for its lower face and then its upper one, by the heights in its structure.", "The layer's gap and levels depend on the Hubbard U, and on the program: in our tests on three such layers, two programs' gaps differed by 0.03 to 0.5 eV.", "The layer's values leave out spin–orbit coupling.", "The free layer keeps the order of spins that it has within the crystal, though the crystal as a whole is antiferromagnetic, and no other was tried.", "The shortest contact between the crystal's layers is Br–Cl.", "The layer was relaxed with about 14 Å of vacuum between its images, keeping its symmetry, and wasn't tested for distortions or unstable vibrations. Its cell is converged to about 0.3% by its stress, with any steps made between relaxations in fixed cells.", "The space group and the ground state are the bulk crystal's, as are the sizes of the errors in the later notes, though their warnings about the method hold for the layer too.", "The remaining notes are on the crystal's structure and ground state.", "In our tests on five chlorides and bromides, the gap in r²SCAN with a U was up to 1.5 eV too narrow.", "r²SCAN+U+rVV10 can choose the wrong magnetic order, or give one to a crystal that really has none.", "With a U, an order of the d orbitals can distort a crystal far more than it really does."], "caution": "Some of these results are doubtful; see the notes after them.", "values": {"exfoliation_energy_meV_per_Å2": 13.3, "exfoliation_energy_meV_per_atom": 52, "layer_band_gap_eV": 2.63, "layer_gap_is_direct": null, "layer_least_direct_gap_within_one_spin_eV": 2.69, "layer_least_direct_gap_at": "k = (0, 0.5)", "layer_band_gap_hse06_eV": 3.06, "layer_ionisation_energy_eV": [6.99, 7.07], "layer_electron_affinity_eV": [4.36, 4.45], "layer_step_in_vacuum_level_eV": 0.09, "layer_magnetic_order": "ferromagnetic", "layer_net_moment_μB_per_formula_unit": 4.0, "layer_thickness_between_outermost_nuclei_Å": 2.88, "layer_strain_when_freed_percent": 0.0, "layer_spacing_in_the_crystal_Å": 6.02, "shortest_contact_between_layers_Å": 3.8}, "structure": {"free_layer": {"layer_group_in_its_standard_setting": "cm11", "cell": {"a": 3.64, "b": 3.703, "gamma": 119.44}, "columns": ["element", "x", "y", "height_Å", "moment_within_its_sphere_μB"], "atoms": [["Fe", 0.3361, 0.6722, 0.101, 3.62], ["Br", 0.6696, 0.3392, -1.438, 0.1], ["Cl", 0.0006, 0.0012, 1.438, 0.09]], "relaxed_in": "r²SCAN+U+rVV10 (U = 2.5 eV on Fe)"}, "bulk_crystal": {"cell": {"a": 3.64, "b": 6.449, "c": 12.042}, "sites": [["Fe", "4a", 0, 0.1639, 0], ["Br", "4a", 0, 0.1695, 0.3726], ["Cl", "4a", 0, 0.4993, 0.111]], "relaxed_in": "r²SCAN+U+rVV10 (U = 2.5 eV on Fe)", "starting_structure": "a calculated one, made by putting other elements into a structure from the Materials Project or the Crystallography Open Database and relaxing it with the learned potential PET-OMat"}}, "ground_state": {"method": "r²SCAN+U+rVV10", "program": "dft", "energy_above_hull_meV_per_atom": 10, "magnetic_order": "antiferromagnetic"}, "notes_on_the_results": {"notes": ["The layer's gap comes out indirect, with its valence top at a point near k = (0.5, −0.25) and its conduction bottom at k = (0, 0.5), but by under 0.1 eV, too little for the method to settle.", "In HSE06, by the DFT code, at the same positions and without spin–orbit coupling or a dipole correction, the layer's gap is 3.06 eV. The crystal's gap in HSE06 is 3.04 eV.", "Its electrons with a Hubbard U keep the orbitals that they fill in the crystal.", "The remaining notes are on the crystal's structure and ground state.", "The crystal's relaxation began in space group P6_3mc with 6 atoms in the primitive cell, and didn't keep that symmetry."]}, "run_times": {"this_property": ["r²SCAN+U+rVV10 single point, 6 runs (spin-polarised): from 15 s to 40 s (both of those: 6 atoms, 147 k-points) on 4 vCPUs (Intel Xeon), summing to 2.2 min.", "r²SCAN+U+rVV10 single point (6 atoms, 147 k-points, spin-polarised): 27 s on 16 vCPUs (Intel Xeon).", "r²SCAN+U+rVV10 relaxation in a fixed cell, 3 runs (3 atoms, 49 k-points, spin-polarised, cell with vacuum): from 18 s (3 steps) to 20 s (4 steps) on 4 vCPUs (Intel Xeon), summing to 58 s.", "r²SCAN+U+rVV10 single point with band energies, 2 runs (3 atoms, 49 k-points, spin-polarised, cell with vacuum): 29 s (bands at 20 k-points) and 34 s (bands at 101 k-points) on 4 vCPUs (Intel Xeon).", "HSE06 single point with band energies, 4 runs (bands at 3 k-points, spin-polarised): from 14 s to 64 s (both of those: 3 atoms, 36 k-points) on 16 vCPUs, summing to 2.6 min.", "PBEsol+U single point, 4 runs (16 k-points, spin-polarised): from 7 s (3 atoms, cell with vacuum) to 9 s (6 atoms) on 4 vCPUs (Intel Xeon), summing to 32 s.", "PBEsol+U search for the lowest filling of the orbitals, 2 runs (16 k-points, spin-polarised, light settings): 15 s (3 atoms, cell with vacuum) and 16 s (6 atoms) on 4 vCPUs (Intel Xeon).", "Together these used 71 vCPU-minutes."]}}